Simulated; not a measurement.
{"formula": "MgSO4·H2O", "space_group": "C2/c", "property": "band gap", "method": {"name": "HSE06, without phonons or spin–orbit coupling, but for the values that name the coupling", "program": "dft"}, "values": {"band_gap_eV": 7.67, "gap_type": "direct", "valence_top_at": "Γ", "conduction_bottom_at": "Γ", "least_direct_gap_eV": 7.67, "band_gap_with_spin_orbit_eV": 7.67}, "structure": {"cell": {"a": 6.783, "b": 7.775, "c": 7.507, "beta": 116.09}, "sites": [["Mg", "4c", 0.25, 0.25, 0], ["H", "8f", 0.0875, 0.0439, 0.7057], ["S", "4e", 0, 0.4113, 0.25], ["O", "4e", 0, 0.8812, 0.25], ["O", "8f", 0.0259, 0.3037, 0.1013], ["O", "8f", 0.1972, 0.477, 0.8466]], "relaxed_in": "r²SCAN", "starting_structure": "a measured one from the Crystallography Open Database"}, "ground_state": {"method": "r²SCAN", "program": "dft", "energy_above_hull_meV_per_atom": 0, "band_gap_eV": 6.45, "magnetic_order": "none"}, "notes_on_the_results": {"notes": ["Spin–orbit coupling doesn't change the gap in r²SCAN on this structure, and so is taken not to change HSE06's."], "on_the_method": {"known_error": "In our tests on 19 crystals other than halides to which it gave over 6 eV, HSE06 missed the measured gap, mostly an edge of absorption, by 0.65 eV on average, and was usually too narrow."}}, "run_times": {"this_property": ["HSE06 single point with band energies (18 atoms, 30 k-points, bands at 4 k-points): 14 s on 16 vCPUs (AMD EPYC).", "r²SCAN+SOC single point with band energies (18 atoms, 63 k-points, with a search for the band edges over many further k-points): 13 s on 16 vCPUs (AMD EPYC).", "Together these used 7.2 vCPU-minutes.", "Of these, the runs added for a study of the band edges with spin–orbit coupling (methods run: r²SCAN+SOC) used 3.5 vCPU-minutes.", "A calculation may also rest on runs that weren't added for it."]}}